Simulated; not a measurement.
{"formula": "CsRbNaF3", "space_group": "P2_1/m", "property": "refractive index and optical absorption", "method": {"name": "r²SCAN by independent particles, moved to HSE06's gap, without excitons, local fields, phonons or spin–orbit coupling", "program": "dft", "known_error": "In our tests on 54 crystals with direct gaps over 1.2 eV, it missed the refractive index measured below the gap by 3% on average, while Abbe numbers were about a quarter too high, and absorption near the edge was often only half the measured."}, "notes": ["The onsets rest on HSE06's gap, which is too narrow in such halides, and leave out excitons, which lower a real edge and so take back part of that error. In our tests on five, that gap lay from 1.5 eV under the measured edge of absorption to 0.3 above it.", "The remaining notes are on the crystal's structure and ground state.", "The gap of a halide in r²SCAN is typically 25 to 35% too narrow, by our tests."], "structure": {"cell": {"a": 6.604, "b": 3.992, "c": 9.428, "beta": 102.44}, "sites": [["Cs", "2e", 0.1538, 0.25, 0.1755], ["Rb", "2e", 0.7372, 0.25, 0.4424], ["Na", "2e", 0.3787, 0.25, 0.8645], ["F", "2e", 0.0715, 0.25, 0.6872], ["F", "2e", 0.5424, 0.25, 0.6777], ["F", "2e", 0.6876, 0.25, 0.0394]], "relaxed_in": "r²SCAN", "starting_structure": "a calculated one from the Alexandria database"}, "values": {"refractive_index_at_long_wavelengths": 1.46, "electronic_permittivity": 2.14, "refractive_index_at_589_nm": 1.47, "birefringence_at_long_wavelengths": 0.007, "birefringence_at_589_nm": 0.007, "abbe_number": 82, "onset_of_direct_absorption_at_1_per_μm_eV": 7.71, "onset_above_band_gap_eV": 0.15, "onset_of_direct_absorption_at_10_per_μm_eV": 8.7, "direct_absorption_at_589_nm_per_μm": 0, "efficiency_of_an_ideal_solar_cell_0.5_μm_thick_by_direct_absorption_percent": 0.0}, "ground_state": {"method": "r²SCAN", "program": "dft", "energy_above_hull_meV_per_atom": 32, "magnetic_order": "none"}, "notes_on_the_results": {"notes": ["Every transition is moved up by 1.23 eV, which makes the least direct gap 7.57 eV, as in HSE06. That is also its band gap.", "The transition across r²SCAN's least direct gap, at Γ, is allowed: its Kane energy 2|p|²/m is 1.21 eV, as a mean over polarisations.", "Some polarisation reaches 1 per μm at 7.59 eV, and at 7.84 eV all of them do, a spread of 0.26 eV. The first polarisation lies nearly perpendicular to the bc plane and the last along c, 85° apart.", "Up to 15 eV, the mean ε₂, smoothed by 0.1 eV, has peaks of 1.6 at 10.5 eV and 3.0 at 14.2 eV."]}, "run_times": {"this_property": ["HSE06 single point with band energies (12 atoms, 30 k-points, bands at 7 k-points): 11 s on 16 vCPUs (Intel Xeon).", "r²SCAN single point with independent-particle optics (12 atoms, 72 k-points, 99 bands, k·p interpolation between the k-points): 58 s on 4 vCPUs (Intel Xeon).", "r²SCAN single point with independent-particle optics (12 atoms, 72 k-points, 1 k-point for the optics, 31 empty bands): 25 s on 4 vCPUs (Intel Xeon).", "Together these used 8.5 vCPU-minutes."]}}